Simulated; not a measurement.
{"formula": "Cs2TeBr6", "space_group": "Fm-3m", "property": "relaxed structure and ground state", "method": {"name": "revPBE", "program": "dft", "in_general": "The crystal is relaxed with density functional theory in a plane-wave PAW code, using revPBE, a GGA functional, with spin. DFT starts from a learned potential's guess (PET-MAD or PET-OMat) where that lies near the starting structure, and from the starting structure too where the guess goes far. A few collinear magnetic orders are tried wherever a moment survives, and the relaxation keeps the starting symmetry unless such an order lowers it. All this is at 0 K, for perfectly ordered crystals, without zero-point energy, spin–orbit coupling, a Hubbard U or long-range dispersion forces."}, "values": {"volume_Å3_per_atom": 46.54, "density_g_per_cm3": 3.46, "formation_energy_eV_per_atom": -1.099, "band_gap_eV": 2.41, "least_direct_gap_eV": 2.52, "magnetic_order": "none"}, "structure": {"cell": {"a": 11.877}, "sites": [["Cs", "8c", 0.25, 0.25, 0.25], ["Te", "4a", 0, 0, 0], ["Br", "24e", 0.2324, 0, 0]], "relaxed_in": "revPBE", "starting_structure": "a measured one from the Crystallography Open Database", "before_relaxation": {"space_group": "Fm-3m", "cell": {"a": 10.873}, "sites": [["Cs", "8c", 0.25, 0.25, 0.25], ["Te", "4a", 0, 0, 0], ["Br", "24e", 0.2486, 0, 0]]}}, "measured": ["Measured at an unlisted temperature: a = 10.873 Å (Zeitschrift für Naturforschung B 42, 1273, 1987; COD 7222860). The relaxed volume is 30.3% larger. In the measured cell, the relaxed fractional coordinates put every atom within 0.18 Å of its measured place."], "notes_on_the_results": {"notes": ["Relaxed Cs₂TeBr₆: space group Fm-3m, 9 atoms in the primitive cell, 46.54 Å³ per atom, 3.46 g/cm³", "Neighbours: Cs has 12 Br at 4.20 Å [CsBr₁₂ cuboctahedron]. Te has 6 Br at 2.76 Å [TeBr₆ octahedron]. Br has 1 Te at 2.76 Å and 4 Cs at 4.20 Å.", "Formation energy: −1.099 eV per atom, from bcc Cs (space group Im-3m), trigonal Te (space group P3_121) and solid Br₂ (space group Cmce).", "Magnetism: no moments survive from a start with parallel spins.", "Band gap (revPBE): 2.41 eV, indirect, from W to L. The least direct gap is 2.52 eV, at L."]}, "run_times": {"this_calculation": ["revPBE single point (9 atoms, 3×3×3 k-mesh, spin-polarised): 16 s on 4 vCPUs (Intel Xeon).", "revPBE relaxation, 3 runs (9 atoms): from 6 s (3×3×3 k-mesh, 2 steps) to 19 s (5×5×5 k-mesh, 2 steps) on 4 vCPUs (Intel Xeon), summing to 43 s.", "revPBE single point with band energies, 2 runs (9 atoms, 3×3×3 k-mesh): 9 s (bands at 22 k-points) and 13 s (bands at 21 k-points) on 4 vCPUs (Intel Xeon).", "Together these used 5.4 vCPU-minutes."]}}